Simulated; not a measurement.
{"formula": "Mn2Ir", "space_group": "Pnma", "property": "orbital make-up of the electronic states", "method": {"name": "r²SCAN, with Löwdin's projections of the states", "program": "our DFT code", "known_error": "In our tests on 61 crystals, our DFT code and VASP agreed within 0.05 eV on a centre and 1 point on a share nine times in ten, but another choice of orbitals often changes a share by 10 to 60% of itself, and typically moves a centre by 0.1 eV, or by 0.3 for an early metal's d and 0.7 for a metal's p."}, "notes": ["Our DFT code projects the states on free atoms' orbitals, made orthogonal by Löwdin's method, and our own script averages over energy, so counts and shares are approximate.", "A shell's centre is the mean energy of the middle 80% of its filled states, over all its element's atoms, and its marks are the means around their 10% and 90% points. Its count includes its share of the bonds, so a formally empty shell has one too.", "Energies are from the Fermi level, and states are counted down to −12 eV. A shell may have gaps between its marks, so its centre is a mean and needn't be a level. Weight in a distant band can pull a mark far out, and the centre too.", "Densities of states are of both spins, and are converged to about 5%, except beside narrow peaks and in dips. Those at the Fermi level are averaged over about 0.1 eV, so beside a steep edge they take in its tail.", "The rest of the states lies in shells that aren't named, such as most elements' outer s, or in no orbital, as between the atoms. Most metals' empty p shells aren't projected on, so their neighbours' counts and shares take in part of that weight.", "These states are calculated without spin–orbit coupling, which would split Ir 5d.", "The remaining notes are on the crystal's structure and ground state.", "A non-collinear magnetic order, of which none was calculated, may be lower.", "r²SCAN can give a metal moments that are too large, or that the real one lacks, and can choose the wrong order.", "r²SCAN's large moments on Mn made several metals' volumes over 5% too large in our tests."], "caution": "The crystal's structure or ground state is in some doubt; see the notes after the results.", "structure": {"cell": {"a": 4.805, "b": 4.312, "c": 8.176}, "sites": [["Mn", "4c", 0.1789, 0.25, 0.017], ["Mn", "4c", 0.135, 0.25, 0.6717], ["Ir", "4c", 0.1959, 0.25, 0.34]], "relaxed_in": "r²SCAN", "starting_structure": "a calculated one from the Alexandria database"}, "values": {"filled_shells": {"Mn 3d": {"electrons_per_atom": 5.6, "centre_eV": -3.09, "lower_mark_eV": -5.0, "upper_mark_eV": -1.1}, "Ir 5d": {"electrons_per_atom": 8.2, "centre_eV": -3.15, "lower_mark_eV": -5.2, "upper_mark_eV": -1.0}}, "states_at_the_fermi_level_per_eV_per_atom": 0.65, "mean_states_per_eV_per_atom_in_ranges_from_the_fermi_level": {"−1.5 to 0 eV": 0.8, "−0.3 to 0 eV": 0.59, "0 to 0.3 eV": 0.61, "0 to 1.5 eV": 0.68}, "shares_at_the_fermi_level_percent": {"Mn 3d": 47, "Ir 5d": 28, "the rest": 25}, "states_at_the_fermi_level_per_eV_per_atom_of_its_element": {"Mn 3d": 0.46, "Ir 5d": 0.55}}, "ground_state": {"method": "r²SCAN", "program": "our DFT code", "energy_above_hull_meV_per_atom": 58, "magnetic_order": "antiferromagnetic"}, "notes_on_the_results": {"notes": ["Within 1.5 eV of the Fermi level the density of states, per eV and atom and averaged over about 0.1 eV, is highest (1.09) at the lower end of that range. Within 1.5 eV of the Fermi level it is lowest (0.48) at +0.45 eV.", "The remaining notes are on the crystal's structure and ground state.", "The crystal lies 58 meV per atom above another structure of this formula, one from our own calculations in space group Cmmm."]}, "run_times": {"this_property": ["Our DFT code, r²SCAN single point with density of states (12 atoms, 320 k-points, 1,680-point k-mesh for the density of states, spin-polarised): 88 s on 16 vCPUs (AMD EPYC)."]}}